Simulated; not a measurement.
{"formula": "Fe3Ni", "space_group": "Fm-3m", "property": "orbital make-up of the electronic states", "method": {"name": "r²SCAN, with Löwdin's projections of the states", "program": "our DFT code", "known_error": "In our tests on 61 crystals, our DFT code and VASP agreed within 0.05 eV on a centre and 1 point on a share nine times in ten, but another choice of orbitals often changes a share by 10 to 60% of itself, and typically moves a centre by 0.1 eV, or by 0.3 for an early metal's d and 0.7 for a metal's p."}, "notes": ["Our DFT code projects the states on free atoms' orbitals, made orthogonal by Löwdin's method, and our own script averages over energy, so counts and shares are approximate.", "A shell's centre is the mean energy of the middle 80% of its filled states, over all its element's atoms, and its marks are the means around their 10% and 90% points. Its count includes its share of the bonds, so a formally empty shell has one too.", "Energies are from the Fermi level, and states are counted down to −12 eV. A shell may have gaps between its marks, so its centre is a mean and needn't be a level. Weight in a distant band can pull a mark far out, and the centre too.", "Densities of states are of both spins, and are converged to about 5%, except beside narrow peaks and in dips. Those at the Fermi level are averaged over about 0.1 eV, so beside a steep edge they take in its tail.", "The rest of the states lies in shells that aren't named, such as most elements' outer s, or in no orbital, as between the atoms. Most metals' empty p shells aren't projected on, so their neighbours' counts and shares take in part of that weight.", "The remaining notes are on the crystal's structure and ground state.", "r²SCAN puts the magnetic metals Cr, Fe and Co too low in energy beside many of their compounds, so one that has been made can seem unstable, most of all where that element is among its competing phases.", "r²SCAN can give a metal moments that are too large, or that the real one lacks, and can choose the wrong order."], "values": {"filled_shells": {"Fe 3d": {"electrons_per_atom": 6.7, "centre_eV": -2.99, "lower_mark_eV": -5.2, "upper_mark_eV": -1.1}, "Ni 3d": {"electrons_per_atom": 8.7, "centre_eV": -3.21, "lower_mark_eV": -4.9, "upper_mark_eV": -1.8}}, "states_at_the_fermi_level_per_eV_per_atom": 0.69, "mean_states_per_eV_per_atom_in_ranges_from_the_fermi_level": {"−1.5 to 0 eV": 0.84, "−0.3 to 0 eV": 0.38, "0 to 0.3 eV": 0.98, "0 to 1.5 eV": 0.89}, "shares_at_the_fermi_level_percent": {"Fe 3d": 55, "Ni 3d": 28, "the rest": 16}, "states_at_the_fermi_level_per_eV_per_atom_of_its_element": {"Fe 3d": 0.51, "Ni 3d": 0.78}}, "structure": {"cell": {"a": 5.704}, "sites": [["Fe", "4a", 0, 0, 0], ["Fe", "8c", 0.25, 0.25, 0.25], ["Ni", "4b", 0.5, 0.5, 0.5]], "relaxed_in": "r²SCAN", "starting_structure": "a calculated one from the Open Quantum Materials Database"}, "ground_state": {"method": "r²SCAN", "program": "our DFT code", "energy_above_hull_meV_per_atom": 27, "magnetic_order": "ferromagnetic"}, "notes_on_the_results": {"notes": ["Within 1.5 eV of the Fermi level the density of states, per eV and atom and averaged over about 0.1 eV, is highest (1.72) at +0.35 eV. It stays above half of that from +0.12 to +0.72 eV. Within 1.5 eV of the Fermi level it is lowest (0.17) at −0.35 eV."]}, "run_times": {"this_property": ["Our DFT code, r²SCAN single point with density of states (4 atoms, 11×11×11 k-mesh, 20×20×20 k-mesh for the density of states, spin-polarised): 31 s on 4 vCPUs (AMD EPYC)."]}}